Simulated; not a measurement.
{"formula": "TlSrUBr6", "space_group": "P-31c", "property": "electric field gradients and quadrupole couplings", "method": {"name": "r²SCAN+U (U = 1 eV on uranium)", "program": "dft", "known_error": "In our tests on 74 crystals, none a known magnet or with a U, 83 quadrupole couplings lay typically 10% from the measured ones, but small ones can be far off, and in four salts with nearly degenerate d orbitals Fe's Mössbauer splittings were mostly 1.6 to 3 times too large."}, "notes": ["The gradients are for atoms at rest. Vzz is the tensor's principal value of largest size. A coupling is the size of eQVzz/h, for the isotope's tabulated quadrupole moment Q (Stone, IAEA, INDC(NDS)-0833, 2021).", "Spin–orbit coupling is left out, which can move the gradients at and beside Tl and U. In our tests it moved some heavy elements' by next to nothing, and Bi's in Bi₂Se₃ by over half.", "We haven't compared a gradient at Tl with measurement, so the known error doesn't cover it.", "The gradients are those of the magnetic state, whose order, uneven filling of the orbitals or slight distortion can give a site a gradient or an asymmetry that the structure's symmetry forbids. Where it makes a site's atoms differ, the largest is given. An NQR line leaves out the hyperfine field of that order, which would split it.", "The remaining notes are on the crystal's structure and ground state.", "The ground state's moments on uranium are the spins alone, without the orbital moments that spin–orbit coupling brings. The real moments on uranium, and their order, may be quite different, or they may vanish.", "In our tests on UO₂, CeO₂ and CeF₃, the gap in r²SCAN+U was about 1 to 3 eV too narrow (against the measured gaps in Chen and Kaltsoyannis, J. Phys. Chem. C 126, 11426, 2022; Lukens et al., Chemical Science, 2023; and Itoh et al., Journal of Luminescence, 2009).", "With spin–orbit coupling a gap in r²SCAN+U is usually too narrow, so it needn't be nearer the real one than the gap without.", "r²SCAN+U can choose the wrong magnetic order, or give one to a crystal that really has none."], "caution": "The crystal's structure or ground state is in some doubt; see the notes after the results.", "values": {"sites": {"Tl": {"Vzz_1e21_V_per_m2": 1.35, "asymmetry": 0.0}, "Sr": {"Vzz_1e21_V_per_m2": 1.25, "asymmetry": 0.0, "isotope": "87Sr", "quadrupole_coupling_size_MHz": 9.22, "highest_NQR_line_MHz": 1.54}, "U": {"Vzz_1e21_V_per_m2": null}, "Br": {"Vzz_1e21_V_per_m2": -8.08, "asymmetry": 0.62, "Vzz_axis": "at 83° to its shortest bond (to U)", "isotope": "79Br", "quadrupole_coupling_size_MHz": 60.3, "highest_NQR_line_MHz": 32.0}}}, "structure": {"cell": {"a": 7.793, "c": 13.813}, "sites": [["Tl", "2b", 0, 0, 0], ["Sr", "2c", "1/3", "2/3", 0.25], ["U", "2d", "2/3", "1/3", 0.25], ["Br", "12i", 0.012, 0.3693, 0.6298]], "relaxed_in": "r²SCAN+U (U = 1 eV on uranium)", "starting_structure": "a calculated one from the Alexandria database"}, "ground_state": {"method": "r²SCAN+U", "program": "dft", "energy_above_hull_meV_per_atom": 38, "magnetic_order": "ferromagnetic", "kind_of_order_is_decided_in_this_method": false}, "notes_on_the_results": {"notes": ["In 10²¹ V/m², Vzz comes out as +2.52 (asymmetry 0.00) at U. That isn't given as a value, since the f shell may be partly filled, and this calculation can't be relied on for which of its orbitals are filled.", "By Löwdin's projections, Br's p orbital along the axis of Vzz holds 1.86 electrons, and the two across it 1.77 each on average. These counts move charge from anions to cations, so they compare only between sites with like neighbours, and to about 0.03 electron. In our tests an imbalance of under 0.2 electron followed the gradient poorly.", "The remaining notes are on the crystal's structure and ground state.", "The magnetic order is undecided, since the lowest states are too close to rank with confidence. The spins lie 7.8 Å or more apart and hardly couple, so they would be paramagnetic at all but the lowest temperatures.", "The gap depends on the order: in r²SCAN+U and on the same k-points, another state, with opposed spins and no net moment, has a gap that is 0.08 eV wider.", "The electrons with a U may settle in several states, and this is the lowest that a search found in this cell."]}, "run_times": {"this_property": ["r²SCAN+U single point with electric field gradients (18 atoms, 75 k-points, spin-polarised): 25 s on 16 vCPUs (Intel Xeon).", "r²SCAN+U single point (18 atoms, 75 k-points, spin-polarised): 53 s on 16 vCPUs (Intel Xeon).", "Together these used 21 vCPU-minutes."]}}